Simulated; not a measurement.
{"formula": "Ba3Ta2Se9", "space_group": "P2_1/c", "property": "relaxed structure and ground state", "method": {"name": "vdW-DF-cx", "program": "VASP 6.6.1", "in_general": "The crystal is relaxed with density functional theory in VASP, a plane-wave PAW code, using vdW-DF-cx, a nonlocal van der Waals functional, with spin. DFT starts from a learned potential's guess (PET-MAD or PET-OMat) where that lies near the starting structure, and from the starting structure too where the guess goes far. A few collinear magnetic orders are tried wherever a moment survives, and the relaxation keeps the starting symmetry unless such an order lowers it. All this is at 0 K, for perfectly ordered crystals, without zero-point energy, spin–orbit coupling or a Hubbard U. VASP gives the energies, forces and stresses, and our own optimiser moves the atoms and the cell, with the stress corrected for the finite cutoff."}, "structure": {"cell": {"a": 7.271, "b": 12.287, "c": 17.455, "beta": 97.33}, "sites": [["Ba", "4e", 0.2388, 0.0868, 0.0833], ["Ba", "4e", 0.2508, 0.0671, 0.418], ["Ba", "4e", 0.2538, 0.7471, 0.7483], ["Ta", "4e", 0.2168, 0.0627, 0.8501], ["Ta", "4e", 0.2766, 0.0655, 0.6525], ["Se", "4e", 0.0003, 0.0235, 0.2529], ["Se", "4e", 0.0115, 0.6536, 0.5812], ["Se", "4e", 0.0065, 0.1943, 0.6162], ["Se", "4e", 0.1951, 0.5869, 0.0676], ["Se", "4e", 0.2441, 0.231, 0.7528], ["Se", "4e", 0.3155, 0.5817, 0.4388], ["Se", "4e", 0.4685, 0.2079, 0.8821], ["Se", "4e", 0.5017, 0.5151, 0.2568], ["Se", "4e", 0.4934, 0.1618, 0.5807]], "relaxed_in": "vdW-DF-cx", "starting_structure": "a measured one from the Crystallography Open Database", "before_relaxation": {"space_group": "P2_1/c", "cell": {"a": 7.358, "b": 12.374, "c": 17.593, "beta": 97.36}, "sites": [["Ba", "4e", 0.2377, 0.0887, 0.084], ["Ba", "4e", 0.2449, 0.0703, 0.4203], ["Ba", "4e", 0.246, 0.7416, 0.7472], ["Ta", "4e", 0.2196, 0.0565, 0.8505], ["Ta", "4e", 0.2747, 0.0656, 0.6539], ["Se", "4e", 0.0017, 0.025, 0.2511], ["Se", "4e", 0.0022, 0.6521, 0.582], ["Se", "4e", 0.0106, 0.1902, 0.6153], ["Se", "4e", 0.2022, 0.5868, 0.0711], ["Se", "4e", 0.256, 0.2295, 0.7588], ["Se", "4e", 0.3127, 0.5838, 0.4398], ["Se", "4e", 0.4675, 0.2045, 0.8821], ["Se", "4e", 0.4916, 0.5177, 0.2596], ["Se", "4e", 0.4952, 0.1578, 0.585]]}}, "values": {"volume_Å3_per_atom": 27.62, "density_g_per_cm3": 6.38, "formation_energy_eV_per_atom": -1.318, "band_gap_eV": 1.09, "least_direct_gap_eV": 1.09, "magnetic_order": "none"}, "measured": ["Measured at an unlisted temperature: a = 7.358 Å, b = 12.374 Å, c = 17.593 Å and β = 97.36° (Chung and Lee, Inorganic Chemistry, 2013; COD 4337480). The relaxed volume is 2.6% smaller. In the measured cell, the relaxed fractional coordinates put every atom within 0.13 Å of its measured place. One Se atom's nearest Se in the measured crystal lies at 2.95 Å, and in the relaxed one those two lie 2.80 Å apart. Either the calculation or the measurement may be at fault, since published coordinates are often much less sure than the cell."], "notes_on_the_results": {"notes": ["Relaxed Ba₃Ta₂Se₉: space group P2_1/c, 56 atoms in the primitive cell, 27.62 Å³ per atom, 6.38 g/cm³", "Neighbours: Ba1 has 10 Se at 3.27 to 4.00 Å [1 more Se at 4.20 Å]. Ba2 has 11 Se at 3.25 to 4.01 Å [1 more Se at 4.38 Å]. Ba3 has 12 Se at 3.27 to 3.91 Å [distorted BaSe₁₂ anticuboctahedron]. Ta1 and Ta2 have 6 Se at 2.40 to 2.97 Å [TaSe₆ octahedron, uneven bonds, angles 60 to 105°]. Se1 and Se8 have 2 Ta (1 at 2.47 to 2.49 and 1 at 2.95 to 2.97 Å) and 4 Ba at 3.25 to 3.81 Å. Se2 has 1 Ta at 2.44 Å and 4 Ba (3 at 3.30 to 3.41 and 1 at 3.93 Å). Se3 has 1 Ta at 2.54 Å, 1 Se at 2.80 Å (Ta–Se–Se 61°) and 3 Ba (1 at 3.27, 1 at 3.28 and 1 at 3.73 Å). Se4 and Se6 have 1 Ta at 2.40 to 2.42 Å and 4 Ba (2 at 3.29 to 3.36 and 2 at 3.73 to 4.01 Å). Se5 has 2 Se at 2.63 and 2.80 Å, 2 Ta at 2.70 and 2.71 Å and 4 Ba at 3.62 to 3.80 Å. Se7 has 1 Ta at 2.57 Å, 1 Se at 2.63 Å (Ta–Se–Se 63°) and 2 Ba at 3.27 and 3.28 Å. Se9 has 1 Ta at 2.44 Å and 4 Ba at 3.35 to 3.60 Å. The shortest Ta–Ta distance is 3.53 Å.", "DFT ends in this structure both from the starting structure and from a learned potential's guess.", "Formation energy: −1.318 eV per atom, from bcc Ba (space group Im-3m), bcc Ta (space group Im-3m) and trigonal Se (space group P3_121).", "Magnetism: no moments survive from a start with parallel spins.", "Band gap (vdW-DF-cx): 1.09 eV, direct, at Γ."]}, "run_times": {"this_calculation": ["The learned potential PET-MAD, first guess at the structure, which DFT may not use (56 atoms): 14 s on 4 vCPUs (AMD EPYC).", "VASP, vdW-DF-cx single point, 3 runs (56 atoms): from 6.9 min (4 k-points, spin-polarised, light settings) to 22 min (16 k-points) on 32 vCPUs, summing to 37 min.", "The learned potential PET-OMat, finite-difference Hessian to precondition DFT's relaxation, 2 runs (56 atoms): 18 to 38 s each on 4 vCPUs (AMD EPYC).", "VASP, vdW-DF-cx relaxation, 2 runs (56 atoms, 4 k-points): 26 min (4 steps) and 76 min (7 steps) on 32 vCPUs.", "VASP, vdW-DF-cx single point with band energies (56 atoms, 8 k-points, bands at 66 k-points): 2.4 h on 32 vCPUs (AMD EPYC).", "Together these used 152 vCPU-hours."]}}